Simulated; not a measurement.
{"formula": "AgAlGe2O6", "space_group": "C2/c", "property": "point defect", "of": {"defect": "Ge vacancy"}, "method": {"name": "HSE06 supercell at one k-point, with the atoms held where r²SCAN left them after a search in PBEsol, and corrected for its size", "program": "VASP 6.6.1, with our DFT code for the band gap and the permittivities, and pydefect 0.10.1 for the correction"}, "notes": ["Charges from +2 to −4 were calculated, in a supercell of 80 atoms whose images lie 10.2 Å apart. There, at one mean-value k-point, away from Γ, VASP relaxed 48 defect structures with PBEsol, and then, with r²SCAN, the best at each charge that the defect held. A relaxation stops, often at its first step in the second functional, once it is predicted to gain under 4 meV more in the first or 8 meV in the second, and that gain is counted. One that runs out of steps may have up to 50 meV left. The size correction (after Kumagai and Oba) uses a static permittivity of 6.1 to 8.9 by axis.", "VASP then ran HSE06 on six of the defect's structures and on the perfect cell, with the atoms held. Those are the states that were stable in r²SCAN or might become so, and the hybrid hasn't tested any other charge. The valence-band top is the perfect cell's highest level, moved by r²SCAN's step from its k-point to the true top, and the gap of 3.2 eV is HSE06's by our DFT code.", "The remaining notes are on the crystal's structure and ground state.", "r²SCAN puts Cu's and Ag's filled d levels too high, so such a compound's gap is typically 0.8 to 1.5 eV too narrow, and can close."], "caution": "Some of these results are doubtful; see the notes after them.", "values": {"host_band_gap_eV": 3.24, "stable_charges": [1, 0, -1, -2, -3], "further_charges_may_be_stable": true, "transition_levels": [{"charges": "+1/0", "above_valence_band_eV": 0.6, "below_conduction_band_eV": 2.64}, {"charges": "0/-1", "above_valence_band_eV": 1.14, "below_conduction_band_eV": 2.1}, {"charges": "-1/-2", "above_valence_band_eV": 1.17, "below_conduction_band_eV": 2.07}, {"charges": "-2/-3", "above_valence_band_eV": 1.89, "below_conduction_band_eV": 1.35}]}, "structure": {"cell": {"a": 9.997, "b": 10.932, "c": 5.432, "beta": 112.04}, "sites": [["Ag", "4e", 0, 0.0978, 0.25], ["Al", "4e", 0, 0.7855, 0.25], ["Ge", "8f", 0.1907, 0.417, 0.1875], ["O", "8f", 0.0928, 0.2894, 0.045], ["O", "8f", 0.1233, 0.1125, 0.6932], ["O", "8f", 0.1537, 0.4577, 0.4688]], "relaxed_in": "r²SCAN", "starting_structure": "a calculated one from the Alexandria database"}, "ground_state": {"method": "r²SCAN", "program": "our DFT code", "energy_above_hull_meV_per_atom": 75, "magnetic_order": "none"}, "notes_on_the_results": {"notes": ["As the Fermi level rises through the gap, the defect's charge goes from +1 to 0, then −1, then −2, then −3. (+1/0) lies 0.60 eV above the valence-band top and 2.64 eV below the conduction-band bottom. (0/−1) lies 1.14 eV above the valence-band top and 2.10 eV below the conduction-band bottom. (−1/−2) lies 1.17 eV above the valence-band top and 2.07 eV below the conduction-band bottom. (−2/−3) lies 1.89 eV above the valence-band top and 1.35 eV below the conduction-band bottom.", "Counting from the valence-band top, the study from r²SCAN's energies, in the same gap, has (+1/0) at 0.18 eV; (0/−2) at 1.03 eV; (−2/−3) at 2.21 eV.", "At a charge of −3, with one unpaired electron and 69% of the atoms' spin on one Ag and one O, one Ag atom nearby moves 3.2 Å, into the empty site, and then has 3 O at 1.99 to 2.11 Å. At a charge of −2, one Ag atom nearby moves 3.5 Å, into the empty site, and then has 3 O at 1.94 to 2.05 Å. At a charge of −1, with one unpaired electron and 83% of the atoms' spin on one Ag and two O, one Ag atom nearby moves 1.4 Å towards the site, and then has 3 O at 2.02 to 2.22 Å, and two O have formed a bond of 1.44 Å. At a charge of 0, one Ag atom nearby moves 1.3 Å, and then has 4 O at 1.98 to 2.31 Å, and two O have formed a bond of 1.47 Å. At a charge of +1, with one unpaired electron and 88% of the atoms' spin on three O and one Ag, one O atom nearby moves 2.0 Å, into the empty site, and then has 2 O at 1.38 to 1.42 Å, while one other O atom moves 1.1 Å away from the site.", "At a charge of +1, HSE06 leaves a force of 1.6 eV/Å, net of any in the perfect cell, on an atom, so that state might gain up to some tenths of an eV by relaxing.", "At a charge of +2 and −2 at least one starting structure didn't settle, or rearranged the whole cell, and is left out. At a charge of −2 or above, the vacancy's holes can bond the anions around it in many ways. So further starting structures brought those anions together, or moved one towards the empty site. The most promising new structures, if any, were also relaxed in r²SCAN, and count where it finds them clearly lower. A still lower one isn't ruled out.", "At a charge of −3 and −2 it has in effect become Ag on Ge's site beside a vacancy of Ag. No barrier to that change was calculated, so a plain vacancy may persist, with other levels. Only the nearest neighbours are listed, so longer bonds may be left out.", "The closed shell at a charge of −4 didn't come out stable, but may be, since in r²SCAN the size correction and the valence-band top's move to HSE06's come to over two thirds of its level's height.", "The charge −1 is stable by only 0.02 eV, which is within this method's error, so it may not be stable at all. In the study in r²SCAN, the last hole at a charge of +1 is bound hardly more deeply, if at all, than one that traps itself in the perfect crystal, which gains 0.72 eV with its self-interaction avoided. So it may belong or pass to the host, and that charge may not be stable. HSE06 often makes so wide a gap too narrow, by a few tenths of an eV or, in the widest, by over 2 eV, so levels may lie further from one edge or both than is given, and one just inside the true gap may be missed."], "on_the_method": {"known_error": "This sort of defect wasn't checked systematically, but donors' levels deeper than 0.1 eV were 0.3 eV from measured ones on average, and anion vacancies' 0.5 eV."}}, "run_times": {"this_property": ["Our DFT code, r²SCAN single point (20 atoms, 36 k-points): 11 s on 4 vCPUs (AMD EPYC).", "Our DFT code, HSE06 single point with band energies (20 atoms, 36 k-points, bands at 1 k-point): 84 s on 16 vCPUs (AMD EPYC).", "Our DFT code, r²SCAN single point with band energies (20 atoms, 75 k-points, bands at 4 k-points): 15 s on 4 vCPUs (AMD EPYC).", "Our DFT code, r²SCAN DFPT Γ-point phonons, permittivity and Born charges with their ground state (20 atoms, 60 k-points, further k-points of its own for the field's response): 91 s on 16 vCPUs (AMD EPYC).", "pydefect, finite-size charge corrections, 45 runs: 2 to 3 s each on 4 vCPUs (AMD EPYC), summing to 1.8 min.", "Its runs, timed or not, include those on the perfect crystal, and the semilocal search for the defect's structures."]}}